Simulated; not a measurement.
{"formula": "HfCuIn", "space_group": "P6_3mc", "property": "orbital make-up of the electronic states", "method": {"name": "r²SCAN, with Löwdin's projections of the states", "program": "our DFT code", "known_error": "In our tests on 61 crystals, our DFT code and VASP agreed within 0.05 eV on a centre and 1 point on a share nine times in ten, but another choice of orbitals often changes a share by 10 to 60% of itself, and typically moves a centre by 0.1 eV, or by 0.3 for an early metal's d and 0.7 for a metal's p."}, "notes": ["Our DFT code projects the states on free atoms' orbitals, made orthogonal by Löwdin's method, and our own script averages over energy, so counts and shares are approximate.", "A shell's centre is the mean energy of the middle 80% of its filled states, over all its element's atoms, and its marks are the means around their 10% and 90% points. Its count includes its share of the bonds, so a formally empty shell has one too.", "Energies are from the Fermi level, and states are counted down to −12 eV, or −17 for Hf 5d, In 5s and In 5p. A shell may have gaps between its marks, so its centre is a mean and needn't be a level. Weight in a distant band can pull a mark far out, and the centre too.", "Densities of states are of both spins, and are converged to about 5%, except beside narrow peaks and in dips. Those at the Fermi level are averaged over about 0.1 eV, so beside a steep edge they take in its tail.", "The rest of the states lies in shells that aren't named, such as most elements' outer s, or in no orbital, as between the atoms. Most metals' empty p shells aren't projected on, so their neighbours' counts and shares take in part of that weight.", "These states are calculated without spin–orbit coupling, which would split Hf 5d and In 5p."], "values": {"filled_shells": {"Hf 5d": {"electrons_per_atom": 3.1, "centre_eV": -2.12, "lower_mark_eV": -5.7, "upper_mark_eV": -0.5}, "Cu 3d": {"electrons_per_atom": 9.6, "centre_eV": -3.46, "lower_mark_eV": -4.0, "upper_mark_eV": -2.7}, "In 5s": {"electrons_per_atom": 1.2, "centre_eV": -6.31, "lower_mark_eV": -8.3, "upper_mark_eV": -2.6}, "In 5p": {"electrons_per_atom": 2.7, "centre_eV": -2.6, "lower_mark_eV": -5.8, "upper_mark_eV": -0.7}}, "states_at_the_fermi_level_per_eV_per_atom": 0.21, "mean_states_per_eV_per_atom_in_ranges_from_the_fermi_level": {"−1.5 to 0 eV": 0.64, "−0.3 to 0 eV": 0.16, "0 to 0.3 eV": 0.3, "0 to 1.5 eV": 0.37}, "shares_at_the_fermi_level_percent": {"Hf 5d": 66, "In 5p": 19, "Cu 3d": 10, "the rest": 5}, "states_at_the_fermi_level_per_eV_per_atom_of_its_element": {"Hf 5d": 0.42, "Cu 3d": 0.065, "In 5s": 0.003, "In 5p": 0.12}}, "structure": {"cell": {"a": 4.392, "c": 6.668}, "sites": [["Hf", "2a", 0, 0, 0], ["Cu", "2b", "1/3", "2/3", 0.1697], ["In", "2b", "1/3", "2/3", 0.7631]], "relaxed_in": "r²SCAN", "starting_structure": "a calculated one from the Alexandria database"}, "ground_state": {"method": "r²SCAN", "program": "our DFT code", "energy_above_hull_meV_per_atom": 34, "magnetic_order": "none"}, "notes_on_the_results": {"notes": ["Within 1.5 eV of the Fermi level the density of states, per eV and atom and averaged over about 0.1 eV, is highest (1.10) at −0.60 eV. It stays above half of that from −1.83 to −0.43 eV, which reaches beyond those 1.5 eV. Within 1.5 eV of the Fermi level it is lowest (0.15) at −0.20 eV."]}, "run_times": {"this_property": ["Our DFT code, r²SCAN single point with density of states (6 atoms, 486 k-points, 2,890-point k-mesh for the density of states): 2.1 min on 4 vCPUs (Intel Xeon)."]}}